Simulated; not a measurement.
{"formula": "PdZrTe3", "space_group": "P2_1/m", "property": "orbital make-up of the electronic states", "method": {"name": "r²SCAN+rVV10, with Löwdin's projections of the states", "program": "our DFT code", "known_error": "In our tests on 61 crystals, our DFT code and VASP agreed within 0.05 eV on a centre and 1 point on a share nine times in ten, but another choice of orbitals often changes a share by 10 to 60% of itself, and typically moves a centre by 0.1 eV, or by 0.3 for an early metal's d and 0.7 for a metal's p."}, "notes": ["Our DFT code projects the states on free atoms' orbitals, made orthogonal by Löwdin's method, and our own script averages over energy, so counts and shares are approximate.", "A shell's centre is the mean energy of the middle 80% of its filled states, over all its element's atoms, and its marks are the means around their 10% and 90% points. Its count includes its share of the bonds, so a formally empty shell has one too.", "Energies are from the Fermi level, and states are counted down to −12 eV, or −17 for Zr 4d, Te 5s and Te 5p. A shell may have gaps between its marks, so its centre is a mean and needn't be a level. Weight in a distant band can pull a mark far out, and the centre too.", "Densities of states are of both spins, and are converged to about 5%, except beside narrow peaks and in dips. Those at the Fermi level are averaged over about 0.1 eV, so beside a steep edge they take in its tail.", "The rest of the states lies in shells that aren't named, such as most elements' outer s, or in no orbital, as between the atoms. Most metals' empty p shells aren't projected on, so their neighbours' counts and shares take in part of that weight.", "These states are calculated without spin–orbit coupling, which would split Te 5p."], "structure": {"cell": {"a": 6.364, "b": 3.946, "c": 10.952, "beta": 94.31}, "sites": [["Pd", "2e", 0.0068, 0.25, 0.0913], ["Zr", "2e", 0.9679, 0.25, 0.6943], ["Te", "2e", 0.2696, 0.25, 0.9028], ["Te", "2e", 0.3395, 0.25, 0.2589], ["Te", "2e", 0.7808, 0.25, 0.4316]], "relaxed_in": "r²SCAN+rVV10", "starting_structure": "a calculated one from the Alexandria database"}, "values": {"filled_shells": {"Pd 4d": {"electrons_per_atom": 9.3, "centre_eV": -3.2, "lower_mark_eV": -4.8, "upper_mark_eV": -1.3}, "Zr 4d": {"electrons_per_atom": 3.0, "centre_eV": -2.32, "lower_mark_eV": null, "upper_mark_eV": -0.5}, "Te 5s": {"electrons_per_atom": 1.8, "centre_eV": -11.17, "lower_mark_eV": -12.0, "upper_mark_eV": -7.4}, "Te 5p": {"electrons_per_atom": 4.2, "centre_eV": -2.72, "lower_mark_eV": -4.8, "upper_mark_eV": -0.7}}, "states_at_the_fermi_level_per_eV_per_atom": 0.62, "mean_states_per_eV_per_atom_in_ranges_from_the_fermi_level": {"−1.5 to 0 eV": 0.73, "−0.3 to 0 eV": 0.68, "0 to 0.3 eV": 0.56, "0 to 1.5 eV": 0.33}, "shares_at_the_fermi_level_percent": {"Te 5p": 56, "Zr 4d": 19, "Pd 4d": 19, "Te 5s": 2, "the rest": 4}, "states_at_the_fermi_level_per_eV_per_atom_of_its_element": {"Pd 4d": 0.58, "Zr 4d": 0.58, "Te 5s": 0.017, "Te 5p": 0.58}}, "ground_state": {"method": "r²SCAN+rVV10", "program": "our DFT code", "energy_above_hull_meV_per_atom": 87, "magnetic_order": "none"}, "notes_on_the_results": {"notes": ["Part of Zr 4d lies far down, among the s bands, which pull its lower mark down to −7.2 eV, so that isn't given as a value.", "Within 1.5 eV of the Fermi level the density of states, per eV and atom and averaged over about 0.1 eV, is highest (1.09) at the lower end of that range. Within 1.5 eV of the Fermi level it is lowest (0.19) at +0.80 eV."]}, "run_times": {"this_property": ["Our DFT code, r²SCAN+rVV10 single point with density of states (10 atoms, 216 k-points, 1,122-point k-mesh for the density of states): 30 s on 16 vCPUs (AMD EPYC)."]}}